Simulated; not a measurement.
{"material": "amorphous La₂Si₂O₇ on Si", "family": "amorphous insulators on silicon, germanium and other cubic channels", "design": {"channel": "Si", "host": "Si", "guest": "La", "share": 0.5, "nitrogen": 0}, "what": "one periodic stack of amorphous La₂Si₂O₇ and Si(001), with two interfaces", "formula": "La20O86Si108", "method": "A stack is periodic, with two abrupt interfaces on Si(001), and has no native oxide, interlayer, hydrogen or fixed charge. The insulator has just enough extra anions to take the electrons of the faces' cut bonds. The insulator was melted and quenched between the faces by the learned potential PET-MAD, with every mass set to 25 u, under restraints that keep the channel whole, its back bonds free of anions, the anions apart and the film unpolarised. Then r²SCAN relaxed it for up to about eight steps at one k-point, with the channel's inner planes held, and lined up the two sides by the potentials at their atoms. The insulator's edges are medians over 6 cells of the glass alone, which PET-MAD quenched and r²SCAN relaxed. They are from PBE0 with 1/ε∞ of exact exchange, in one snapshot of PET-MAD's zero-point and 300 K vibrations. The channel's edges are HSE06's at r²SCAN's lattice, with the valence edge raised as spin–orbit coupling raises r²SCAN's. The code is our DFT code, but for the channel's lattice and spin–orbit shift and the glass's ε∞, which are VASP's.", "check_against_measurements": {"summary": "This method failed its check, against internal photoemission from one group on 12 channels and photoemission from seven groups on silicon. Between channels, a change in the insulator's conduction edge over the channel's valence edge was 0.68 eV off (root mean square), where 0.5 was allowed and predicting no change gives 0.70. A change of insulator was 0.69 eV off for electrons, against 0.64, and 0.87 for holes, against 0.92. Without silica, both were about twice as far off as predicting no change. Against internal photoemission, the conduction edges of insulators other than silica lay 0.5 eV too low on silicon, on average, and 0.5 eV too high on germanium. Barriers for holes were 0.7 eV too high on average, and Al₂O₃'s and HfO₂'s on silicon 0.9 to 2.3 eV too high. Nine of the alloy channels weren't compared, SiGe among them. The channel's gap, which the barrier for electrons subtracts, is unchecked, as are the density, the permittivity and the bonds.", "properties": {}}, "caveats": ["The potential feels no long-range field, and it sets where the ions near the interface end up, and so the interface's dipole. Melting eight pairs again in r²SCAN moved their mean barriers by up to 0.7 eV, and the standard errors leave that out.", "A stack has a gap if r²SCAN gives it over 0.3 eV at its one k-point. The others are averaged in, and the mean is unsound if they are the majority.", "By our own rule, a cell is partly crystallised if its cations' strongest Bragg peak is over half a perfect crystal's. Glassy ones have 0.15 to 0.4 of it, and some lie between.", "The hybrid's gaps of these glasses can miss those of real films by about 2 eV either way. Silica's is 9.9 eV against a measured 8.9 (Afanas'ev and Stesmans, 2000)."], "against_photoemission": "This very pair wasn't compared. In the check's AlLaO₃ on Si, the insulator's conduction edge over the channel's valence edge is within 0.1 eV of one group's measured value, and the barrier for holes is 0.36 eV above what follows from that group's gap of the insulator. In the check's Si₀.₆Hf₀.₄O₂ on Si, the insulator's conduction edge over the channel's valence edge is 0.28 eV above one group's measured value, and the barrier for holes is 1.22 eV above one group's measured value. In the check's LaLuO₃ on Si, the insulator's conduction edge over the channel's valence edge is 0.12 eV below one group's measured value, and the barrier for holes is 0.21 eV above what follows from that group's gap of the insulator. In the check's LaScO₃ on Si, the insulator's conduction edge over the channel's valence edge is 0.18 eV below one group's measured value, and the barrier for holes is within 0.1 eV of what follows from that group's gap of the insulator. In the check's SiO₂ on Si, the insulator's conduction edge over the channel's valence edge is 0.11 eV below the median of 3 series of measurements (whose values span 0.2 eV), and the barrier for holes is 1.13 eV above the median of 5 series of measurements (whose values span 0.5 eV). This design may miss by another amount.", "this_stack": {"electron_barrier_ev": 1.753, "hole_barrier_ev": 3.888, "r2scan_gap_at_one_k_point_ev": 1.185}, "mean_of_all_stacks": {"electron_barrier_ev": 2.336, "hole_barrier_ev": 3.301, "percent_with_a_gap": 80.0}, "partly_crystallised": false, "strongest_bragg_peak_of_the_cations": 0.23, "mean_atom_of_the_channel_faces": {"bonds_to_insulator_anions": 2.062, "bonds_to_insulator_cations": 0.0, "bonds_along_the_face": 0.0, "share_with_under_four_bonds": 0.0}, "largest_force_left_ev_angstrom": 0.703, "quench_ps": 14.1, "structure_from_learned_potential": {"lattice_angstrom": [[10.88, 0.0, 0.0], [0.0, 10.88, 0.0], [0.0, 0.0, 31.258]], "sites_fractional": [["Si", 0.9959, 0.9792, 0.4391], ["Si", 0.2633, 0.2718, 0.4319], ["Si", 0.9711, 0.4938, 0.4353], ["Si", 0.2872, 0.7695, 0.4311], ["Si", 0.4766, 0.9872, 0.4367], ["Si", 0.7758, 0.28, 0.4369], ["Si", 0.4802, 0.4706, 0.4315], ["Si", 0.7726, 0.7828, 0.4357], ["Si", 0.1212, 0.3866, 0.3926], ["Si", 0.3715, 0.1254, 0.3915], ["Si", 0.1325, 0.8753, 0.3926], ["Si", 0.3865, 0.6243, 0.3888], ["Si", 0.6278, 0.3688, 0.3907], ["Si", 0.8857, 0.1293, 0.3968], ["Si", 0.6253, 0.8851, 0.3937], ["Si", 0.8637, 0.6284, 0.3918], ["Si", 0.0026, 0.2524, 0.3495], ["Si", 0.2492, 0.0007, 0.3476], ["Si", 0.0014, 0.7497, 0.3495], ["Si", 0.2499, 0.5046, 0.3478], ["Si", 0.5009, 0.2459, 0.3478], ["Si", 0.7549, 0.0081, 0.3504], ["Si", 0.5087, 0.7545, 0.3479], ["Si", 0.7458, 0.5004, 0.3477], ["Si", 0.125, 0.125, 0.3045], ["Si", 0.375, 0.375, 0.3045], ["Si", 0.125, 0.625, 0.3045], ["Si", 0.375, 0.875, 0.3045], ["Si", 0.625, 0.125, 0.3045], ["Si", 0.875, 0.375, 0.3045], ["Si", 0.625, 0.625, 0.3045], ["Si", 0.875, 0.875, 0.3045], ["Si", 0.0, 0.0, 0.261], ["Si", 0.25, 0.25, 0.261], ["Si", 0.0, 0.5, 0.261], ["Si", 0.25, 0.75, 0.261], ["Si", 0.5, 0.0, 0.261], ["Si", 0.75, 0.25, 0.261], ["Si", 0.5, 0.5, 0.261], ["Si", 0.75, 0.75, 0.261], ["Si", 0.125, 0.375, 0.2175], ["Si", 0.375, 0.125, 0.2175], ["Si", 0.125, 0.875, 0.2175], ["Si", 0.375, 0.625, 0.2175], ["Si", 0.625, 0.375, 0.2175], ["Si", 0.875, 0.125, 0.2175], ["Si", 0.625, 0.875, 0.2175], ["Si", 0.875, 0.625, 0.2175], ["Si", 0.0, 0.25, 0.174], ["Si", 0.25, 0.0, 0.174], ["Si", 0.0, 0.75, 0.174], ["Si", 0.25, 0.5, 0.174], ["Si", 0.5, 0.25, 0.174], ["Si", 0.75, 0.0, 0.174], ["Si", 0.5, 0.75, 0.174], ["Si", 0.75, 0.5, 0.174], ["Si", 0.125, 0.125, 0.1305], ["Si", 0.375, 0.375, 0.1305], ["Si", 0.125, 0.625, 0.1305], ["Si", 0.375, 0.875, 0.1305], ["Si", 0.625, 0.125, 0.1305], ["Si", 0.875, 0.375, 0.1305], ["Si", 0.625, 0.625, 0.1305], ["Si", 0.875, 0.875, 0.1305], ["Si", 0.9946, 0.0046, 0.0871], ["Si", 0.2512, 0.2455, 0.0854], ["Si", 0.9956, 0.5035, 0.0881], ["Si", 0.2534, 0.7478, 0.0884], ["Si", 0.5019, 0.9952, 0.0874], ["Si", 0.7484, 0.2511, 0.0857], ["Si", 0.504, 0.4973, 0.086], ["Si", 0.7511, 0.7489, 0.0858], ["Si", 0.1135, 0.3718, 0.0466], ["Si", 0.3804, 0.1169, 0.0418], ["Si", 0.1185, 0.8708, 0.048], ["Si", 0.3849, 0.63, 0.0449], ["Si", 0.6279, 0.376, 0.039], ["Si", 0.8681, 0.1229, 0.0408], ["Si", 0.6104, 0.8571, 0.0435], ["Si", 0.8809, 0.6293, 0.0407], ["Si", 0.9672, 0.2836, 0.9988], ["Si", 0.2539, 0.9726, 0.0043], ["Si", 0.0402, 0.7255, 0.9988], ["Si", 0.239, 0.5089, 0.0111], ["Si", 0.5315, 0.2159, 0.9974], ["Si", 0.7236, 0.9923, 0.0019], ["Si", 0.4583, 0.7695, 0.9842], ["Si", 0.7664, 0.4999, 0.9964], ["Si", 0.006, 0.7996, 0.6595], ["O", 0.2645, 0.1973, 0.6523], ["Si", 0.1337, 0.8911, 0.8424], ["O", 0.5928, 0.5675, 0.775], ["O", 0.6923, 0.3584, 0.7562], ["O", 0.013, 0.2104, 0.8397], ["Si", 0.7701, 0.8998, 0.676], ["Si", 0.9532, 0.3878, 0.6531], ["O", 0.4086, 0.2042, 0.5846], ["O", 0.6306, 0.1042, 0.9862], ["O", 0.33, 0.5007, 0.8942], ["O", 0.8312, 0.0303, 0.6592], ["O", 0.4817, 0.2976, 0.8625], ["O", 0.2624, 0.6925, 0.6297], ["O", 0.3713, 0.5634, 0.8049], ["La", 0.3105, 0.4039, 0.6731], ["O", 0.8067, 0.1974, 0.7164], ["O", 0.2404, 0.6818, 0.47], ["Si", 0.7479, 0.8723, 0.528], ["O", 0.0369, 0.9817, 0.8688], ["O", 0.854, 0.1137, 0.8926], ["Si", 0.342, 0.2545, 0.8611], ["O", 0.1219, 0.7665, 0.6943], ["O", 0.3359, 0.1098, 0.8522], ["O", 0.1624, 0.9586, 0.7973], ["O", 0.7168, 0.3471, 0.8862], ["O", 0.8463, 0.4286, 0.6922], ["La", 0.9225, 0.6167, 0.565], ["Si", 0.5707, 0.4459, 0.7469], ["Si", 0.5549, 0.1877, 0.6001], ["O", 0.6835, 0.9387, 0.7164], ["La", 0.4999, 0.8665, 0.618], ["O", 0.4432, 0.6629, 0.9477], ["O", 0.7885, 0.923, 0.9613], ["Si", 0.9312, 0.6855, 0.8333], ["Si", 0.9108, 0.1323, 0.6842], ["O", 0.5292, 0.0585, 0.4798], ["O", 0.2094, 0.2236, 0.4765], ["Si", 0.6489, 0.1128, 0.5054], ["O", 0.618, 0.8574, 0.5529], ["O", 0.7165, 0.5835, 0.5668], ["O", 0.89, 0.872, 0.4407], ["La", 0.2185, 0.0039, 0.6876], ["Si", 0.3552, 0.6127, 0.5986], ["O", 0.2142, 0.4134, 0.7547], ["O", 0.0684, 0.7542, 0.8441], ["O", 0.8925, 0.8265, 0.6938], ["O", 0.0566, 0.9188, 0.6349], ["O", 0.0823, 0.4344, 0.6726], ["O", 0.0136, 0.5833, 0.4756], ["O", 0.2586, 0.2729, 0.9042], ["La", 0.9217, 0.3742, 0.8958], ["O", 0.3603, 0.0845, 0.7382], ["O", 0.3605, 0.6787, 0.5533], ["O", 0.5882, 0.0542, 0.7859], ["O", 0.5148, 0.7782, 0.7999], ["Si", 0.329, 0.4284, 0.7879], ["O", 0.3263, 0.85, 0.9828], ["La", 0.5648, 0.1237, 0.7183], ["O", 0.6014, 0.3154, 0.6191], ["Si", 0.5091, 0.6339, 0.8128], ["Si", 0.2858, 0.1354, 0.6048], ["O", 0.1522, 0.622, 0.99], ["O", 0.2751, 0.5964, 0.708], ["O", 0.2612, 0.8662, 0.8689], ["O", 0.0342, 0.7859, 0.9512], ["O", 0.2043, 0.0335, 0.96], ["La", 0.4163, 0.0328, 0.9241], ["O", 0.3707, 0.3738, 0.4487], ["O", 0.3578, 0.8319, 0.6893], ["O", 0.7547, 0.0081, 0.5064], ["O", 0.7124, 0.5693, 0.9542], ["O", 0.8201, 0.7787, 0.8491], ["O", 0.7053, 0.2292, 0.48], ["O", 0.8505, 0.0449, 0.8119], ["O", 0.1088, 0.4749, 0.9185], ["O", 0.9499, 0.2384, 0.6507], ["O", 0.1808, 0.1628, 0.5701], ["O", 0.9265, 0.6776, 0.781], ["O", 0.4947, 0.6341, 0.6181], ["La", 0.2808, 0.3336, 0.5314], ["O", 0.8681, 0.3915, 0.9808], ["La", 0.659, 0.1668, 0.8532], ["O", 0.9712, 0.6808, 0.633], ["O", 0.3046, 0.9899, 0.6132], ["La", 0.559, 0.6544, 0.5265], ["La", 0.1124, 0.2054, 0.777], ["O", 0.5433, 0.5189, 0.4743], ["Si", 0.9369, 0.0856, 0.8511], ["O", 0.1683, 0.5043, 0.528], ["La", 0.6733, 0.5088, 0.633], ["La", 0.3931, 0.9593, 0.8028], ["Si", 0.1393, 0.6291, 0.5027], ["La", 0.0728, 0.9438, 0.5547], ["O", 0.562, 0.617, 0.8603], ["O", 0.5413, 0.4569, 0.6972], ["O", 0.8739, 0.3875, 0.4531], ["O", 0.8931, 0.4451, 0.6117], ["Si", 0.2649, 0.7198, 0.6808], ["O", 0.2729, 0.3299, 0.8225], ["O", 0.4858, 0.246, 0.9493], ["O", 0.9294, 0.5555, 0.8564], ["O", 0.6933, 0.8206, 0.643], ["O", 0.5718, 0.9762, 0.8753], ["O", 0.3225, 0.4674, 0.6029], ["Si", 0.827, 0.3376, 0.7343], ["La", 0.5447, 0.4547, 0.9154], ["La", 0.6745, 0.7824, 0.9092], ["O", 0.5355, 0.8729, 0.9545], ["O", 0.555, 0.0803, 0.6367], ["La", 0.7283, 0.8782, 0.7875], ["O", 0.9508, 0.355, 0.7611], ["O", 0.6172, 0.1502, 0.5543], ["Si", 0.2409, 0.4123, 0.9223], ["O", 0.0277, 0.0995, 0.7141], ["O", 0.0138, 0.2287, 0.9538], ["O", 0.3844, 0.8728, 0.4517], ["O", 0.8715, 0.8431, 0.5536], ["O", 0.2939, 0.4252, 0.9714], ["La", 0.0533, 0.5625, 0.7356], ["O", 0.7304, 0.7681, 0.4873], ["La", 0.2242, 0.6845, 0.9144], ["O", 0.0938, 0.7365, 0.5346], ["O", 0.0439, 0.0019, 0.4868], ["O", 0.4528, 0.3666, 0.7661], ["La", 0.9871, 0.0124, 0.9478]]}, "structure_after_r2scan": {"lattice_angstrom": [[10.88, 0.0, 0.0], [0.0, 10.88, 0.0], [0.0, 0.0, 31.258]], "sites_fractional": [["Si", 0.995, 0.9812, 0.4371], ["Si", 0.2671, 0.2768, 0.4323], ["Si", 0.9697, 0.4966, 0.4335], ["Si", 0.2871, 0.7656, 0.4309], ["Si", 0.4746, 0.9854, 0.4366], ["Si", 0.7761, 0.2817, 0.4359], ["Si", 0.4847, 0.4731, 0.4298], ["Si", 0.7737, 0.7838, 0.4343], ["Si", 0.1225, 0.3876, 0.3927], ["Si", 0.3703, 0.1255, 0.392], ["Si", 0.133, 0.8737, 0.3928], ["Si", 0.3874, 0.625, 0.3879], ["Si", 0.6283, 0.3679, 0.3894], ["Si", 0.885, 0.1307, 0.396], ["Si", 0.6246, 0.8859, 0.3935], ["Si", 0.862, 0.6289, 0.3902], ["Si", 0.0035, 0.2536, 0.3492], ["Si", 0.2493, 0.0002, 0.3477], ["Si", 0.0016, 0.75, 0.349], ["Si", 0.2503, 0.5047, 0.3475], ["Si", 0.5001, 0.2445, 0.3475], ["Si", 0.7547, 0.0086, 0.3499], ["Si", 0.5089, 0.7554, 0.3473], ["Si", 0.7456, 0.4998, 0.3466], ["Si", 0.125, 0.125, 0.3045], ["Si", 0.375, 0.375, 0.3045], ["Si", 0.125, 0.625, 0.3045], ["Si", 0.375, 0.875, 0.3045], ["Si", 0.625, 0.125, 0.3045], ["Si", 0.875, 0.375, 0.3045], ["Si", 0.625, 0.625, 0.3045], ["Si", 0.875, 0.875, 0.3045], ["Si", 0.0, 0.0, 0.261], ["Si", 0.25, 0.25, 0.261], ["Si", 0.0, 0.5, 0.261], ["Si", 0.25, 0.75, 0.261], ["Si", 0.5, 0.0, 0.261], ["Si", 0.75, 0.25, 0.261], ["Si", 0.5, 0.5, 0.261], ["Si", 0.75, 0.75, 0.261], ["Si", 0.125, 0.375, 0.2175], ["Si", 0.375, 0.125, 0.2175], ["Si", 0.125, 0.875, 0.2175], ["Si", 0.375, 0.625, 0.2175], ["Si", 0.625, 0.375, 0.2175], ["Si", 0.875, 0.125, 0.2175], ["Si", 0.625, 0.875, 0.2175], ["Si", 0.875, 0.625, 0.2175], ["Si", 0.0, 0.25, 0.174], ["Si", 0.25, 0.0, 0.174], ["Si", 0.0, 0.75, 0.174], ["Si", 0.25, 0.5, 0.174], ["Si", 0.5, 0.25, 0.174], ["Si", 0.75, 0.0, 0.174], ["Si", 0.5, 0.75, 0.174], ["Si", 0.75, 0.5, 0.174], ["Si", 0.125, 0.125, 0.1305], ["Si", 0.375, 0.375, 0.1305], ["Si", 0.125, 0.625, 0.1305], ["Si", 0.375, 0.875, 0.1305], ["Si", 0.625, 0.125, 0.1305], ["Si", 0.875, 0.375, 0.1305], ["Si", 0.625, 0.625, 0.1305], ["Si", 0.875, 0.875, 0.1305], ["Si", 0.9966, 0.0028, 0.0887], ["Si", 0.2535, 0.2443, 0.0855], ["Si", 0.9969, 0.5019, 0.0883], ["Si", 0.2567, 0.743, 0.0893], ["Si", 0.5005, 0.9977, 0.0875], ["Si", 0.7466, 0.2527, 0.0853], ["Si", 0.5014, 0.4998, 0.0856], ["Si", 0.7493, 0.7498, 0.0859], ["Si", 0.1186, 0.3717, 0.0471], ["Si", 0.3811, 0.1165, 0.0402], ["Si", 0.117, 0.864, 0.0513], ["Si", 0.388, 0.635, 0.0429], ["Si", 0.6216, 0.3769, 0.0379], ["Si", 0.8732, 0.1215, 0.0435], ["Si", 0.6109, 0.8631, 0.0436], ["Si", 0.8783, 0.6276, 0.0418], ["Si", 0.9753, 0.276, 0.0014], ["Si", 0.2524, 0.9626, 0.0084], ["Si", 0.0381, 0.723, 0.0015], ["Si", 0.2411, 0.5119, 0.012], ["Si", 0.5333, 0.216, 0.9936], ["Si", 0.7264, 0.9999, 0.0049], ["Si", 0.4753, 0.788, 0.9869], ["Si", 0.7708, 0.4921, 0.9977], ["Si", 0.0037, 0.8024, 0.6551], ["O", 0.2705, 0.1944, 0.6515], ["Si", 0.1379, 0.925, 0.8454], ["O", 0.5718, 0.5642, 0.7729], ["O", 0.6641, 0.3594, 0.7441], ["O", 0.9958, 0.2403, 0.848], ["Si", 0.772, 0.897, 0.6814], ["Si", 0.9434, 0.3882, 0.6493], ["O", 0.412, 0.2031, 0.5818], ["O", 0.6491, 0.1205, 0.9887], ["O", 0.3206, 0.5267, 0.9006], ["O", 0.8278, 0.0281, 0.6626], ["O", 0.4797, 0.3452, 0.8567], ["O", 0.2551, 0.6583, 0.6269], ["O", 0.3536, 0.5539, 0.8061], ["La", 0.2942, 0.4027, 0.6742], ["O", 0.8118, 0.202, 0.7172], ["O", 0.2421, 0.6711, 0.4688], ["Si", 0.7461, 0.872, 0.5258], ["O", 0.0426, 0.0118, 0.8734], ["O", 0.8341, 0.1068, 0.8931], ["Si", 0.3544, 0.2711, 0.8594], ["O", 0.1221, 0.7665, 0.6882], ["O", 0.3915, 0.1269, 0.8576], ["O", 0.1719, 0.9974, 0.802], ["O", 0.7134, 0.3543, 0.8864], ["O", 0.8336, 0.4306, 0.6868], ["La", 0.919, 0.6171, 0.56], ["Si", 0.5467, 0.4563, 0.7392], ["Si", 0.5574, 0.1897, 0.5981], ["O", 0.695, 0.9383, 0.7236], ["La", 0.5065, 0.873, 0.618], ["O", 0.5101, 0.6805, 0.9521], ["O", 0.7852, 0.9255, 0.9642], ["Si", 0.9413, 0.7035, 0.835], ["Si", 0.9109, 0.1348, 0.6834], ["O", 0.5271, 0.0579, 0.4796], ["O", 0.214, 0.2302, 0.4772], ["Si", 0.6491, 0.1128, 0.5038], ["O", 0.6165, 0.8576, 0.5511], ["O", 0.7107, 0.5866, 0.5623], ["O", 0.8913, 0.8722, 0.4405], ["La", 0.2229, 0.9998, 0.6849], ["Si", 0.3547, 0.5915, 0.5947], ["O", 0.1828, 0.4184, 0.7573], ["O", 0.071, 0.7897, 0.8427], ["O", 0.8982, 0.8212, 0.693], ["O", 0.0524, 0.925, 0.6323], ["O", 0.0706, 0.4344, 0.6705], ["O", 0.0109, 0.5943, 0.4716], ["O", 0.2692, 0.287, 0.902], ["La", 0.9092, 0.396, 0.9031], ["O", 0.3813, 0.0582, 0.7326], ["O", 0.3446, 0.6147, 0.5445], ["O", 0.5925, 0.0842, 0.7888], ["O", 0.4778, 0.7746, 0.7961], ["Si", 0.3091, 0.4253, 0.7849], ["O", 0.3286, 0.8473, 0.9837], ["La", 0.5742, 0.1264, 0.7172], ["O", 0.6078, 0.3159, 0.6169], ["Si", 0.489, 0.6329, 0.8106], ["Si", 0.2897, 0.1372, 0.603], ["O", 0.1499, 0.6216, 0.9898], ["O", 0.2646, 0.5972, 0.7091], ["O", 0.2585, 0.8928, 0.8743], ["O", 0.0224, 0.7836, 0.9537], ["O", 0.1915, 0.0279, 0.9659], ["La", 0.3764, 0.031, 0.9267], ["O", 0.3747, 0.3794, 0.4483], ["O", 0.3562, 0.8211, 0.679], ["O", 0.7537, 0.007, 0.5035], ["O", 0.7404, 0.5441, 0.9501], ["O", 0.8259, 0.7871, 0.8509], ["O", 0.7039, 0.2302, 0.4785], ["O", 0.8838, 0.0623, 0.8089], ["O", 0.1065, 0.4671, 0.9246], ["O", 0.9402, 0.2383, 0.6477], ["O", 0.1803, 0.1691, 0.5704], ["O", 0.9372, 0.6795, 0.7841], ["O", 0.4907, 0.6452, 0.6075], ["La", 0.2683, 0.3465, 0.5326], ["O", 0.8738, 0.3826, 0.987], ["La", 0.6319, 0.1766, 0.8645], ["O", 0.9665, 0.6862, 0.6278], ["O", 0.3071, 0.9907, 0.6102], ["La", 0.5488, 0.6582, 0.5231], ["La", 0.0674, 0.2186, 0.7794], ["O", 0.5563, 0.5239, 0.4707], ["Si", 0.9321, 0.1061, 0.8551], ["O", 0.1321, 0.5047, 0.5299], ["La", 0.6666, 0.5124, 0.6279], ["La", 0.4024, 0.9706, 0.8023], ["Si", 0.1351, 0.6306, 0.5018], ["La", 0.0662, 0.9522, 0.5518], ["O", 0.5525, 0.6241, 0.857], ["O", 0.5226, 0.4823, 0.69], ["O", 0.8742, 0.3894, 0.4521], ["O", 0.8886, 0.4467, 0.6073], ["Si", 0.2614, 0.7096, 0.6759], ["O", 0.2718, 0.3108, 0.8175], ["O", 0.496, 0.2348, 0.9432], ["O", 0.9683, 0.5859, 0.8647], ["O", 0.6871, 0.8214, 0.6495], ["O", 0.5998, 0.945, 0.8627], ["O", 0.3405, 0.4457, 0.6049], ["Si", 0.8084, 0.3476, 0.7302], ["La", 0.547, 0.4782, 0.915], ["La", 0.6652, 0.799, 0.9101], ["O", 0.525, 0.9079, 0.9537], ["O", 0.5578, 0.0841, 0.6354], ["La", 0.7253, 0.908, 0.7985], ["O", 0.9189, 0.3791, 0.7618], ["O", 0.6226, 0.1484, 0.5532], ["Si", 0.2448, 0.4194, 0.9254], ["O", 0.0319, 0.1056, 0.7118], ["O", 0.0108, 0.2257, 0.9543], ["O", 0.3845, 0.8688, 0.4527], ["O", 0.8688, 0.8451, 0.5521], ["O", 0.3016, 0.422, 0.9739], ["La", 0.0384, 0.5746, 0.7326], ["O", 0.7305, 0.7665, 0.4857], ["La", 0.1709, 0.681, 0.9083], ["O", 0.0959, 0.7451, 0.5315], ["O", 0.0433, 0.0116, 0.4843], ["O", 0.4225, 0.3757, 0.7537], ["La", 0.9762, 0.0128, 0.9499]]}, "definitions": "The barrier for holes is the channel's valence edge less the insulator's, and that for electrons is the insulator's conduction edge less the channel's. By our own rule, the glass's valence edge passes over one filled level for every 20 anions, which in oxides usually puts it 0.2 to 0.7 eV under the highest, and with nitrogen can put it further. Its conduction edge passes over up to as many empty levels that are spread over fewer than ten atoms.", "run_times": ["r²SCAN and HSE06 on the channel's crystal in our DFT code (8 atoms): 26 s on 16 vCPUs (Intel Xeon).", "melt, quench and vibrations of the glass with PET-MAD, 6 runs (99 atoms): 2,179 to 2,580 s each on 4 vCPUs (AMD EPYC).", "r²SCAN relaxation of the glass in our DFT code, 6 runs (99 atoms): 121 to 336 s each on 16 vCPUs (AMD EPYC, Intel Xeon).", "levels of the glass in our DFT code, once with HSE06 and twice with dielectric-dependent PBE0, 6 runs (99 atoms): 197 to 767 s each on 16 vCPUs (AMD EPYC, Intel Xeon).", "melt and quench of the insulator on the channel with PET-MAD, 10 runs (214 atoms): 912 to 1,301 s each on 16 vCPUs (AMD EPYC).", "r²SCAN relaxation of the stack in our DFT code, 10 runs (214 atoms): 134 to 313 s each on 16 vCPUs (AMD EPYC, Intel Xeon)."]}